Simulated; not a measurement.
{"formula": "V4Co5As5", "space_group": "I-4", "property": "magnetic ground state among collinear orders", "method": {"name": "r²SCAN", "program": "dft", "known_error": "On insulators without a U in our tests, it told rightly whether a magnet has a net moment or is an antiferromagnet in 124 of 135, missed measured ordered moments by 0.4 μB on average, and gave an order to 9 of 22 that really have none. Its competing phases and elements may have used one too. Put on one zero, their energies agreed within 0.13 meV per atom in nine of ten, but about one magnetic run in fifty ended in another state."}, "structure": {"cell": {"a": 8.567, "c": 5.46}, "sites": [["V", "8g", 0.0986, 0.201, 0.2541], ["Co", "2a", 0, 0, 0], ["Co", "8g", 0.1066, 0.7109, 0.4824], ["As", "2c", 0, 0.5, 0.25], ["As", "8g", 0.0922, 0.2115, 0.7551]], "relaxed_in": "r²SCAN", "starting_structure": "a calculated one from the Open Quantum Materials Database"}, "values": {"magnetic_order": "none", "kind_of_order_is_decided_in_this_method": true, "net_moment_μB_per_formula_unit": 0.0}, "ground_state": {"method": "r²SCAN", "program": "dft", "energy_above_hull_meV_per_atom": 0}, "notes_on_the_results": {"notes": ["No moments survive from a start with parallel spins.", "At its size, the gap in r²SCAN is typically 20 to 40% too narrow, by our tests, and can be under half the real one."]}}